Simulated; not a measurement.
{"formula": "Li5Mn5O12", "space_group": "C2/m", "property": "band gap", "method": {"name": "HSE06, without phonons or spin–orbit coupling", "program": "dft", "known_error": "In our tests on 44 magnetic insulators of 3d metals, HSE06 missed the measured gap, mostly an edge of absorption, by 0.7 eV on average, and was usually too wide."}, "notes": ["Whether the gap is direct is judged in the zone of the magnetic cell, which is twice as large as the crystal's primitive cell and folds its bands.", "The remaining notes are on the crystal's structure and ground state.", "r²SCAN+U can choose the wrong magnetic order, or give one to a crystal that really has none."], "values": {"band_gap_eV": 2.22, "gap_type": "indirect", "least_direct_gap_eV": 2.28, "sizes_of_the_largest_moments_within_atomic_spheres_μB": {"Mn": 3.31}}, "structure": {"cell": {"a": 4.925, "b": 8.764, "c": 10.252, "beta": 99.37}, "sites": [["Li", "2a", 0, 0, 0], ["Li", "8j", 0.2194, 0.1582, 0.2072], ["Mn", "2d", 0, 0.5, 0.5], ["Mn", "4g", 0, 0.3373, 0], ["Mn", "4h", 0, 0.1661, 0.5], ["O", "4i", 0.1953, 0, 0.5931], ["O", "4i", 0.3773, 0, 0.1019], ["O", "8j", 0.1407, 0.1859, 0.8956], ["O", "8j", 0.2107, 0.3229, 0.5999]], "relaxed_in": "r²SCAN+U (U = 1.7 eV on Mn)", "starting_structure": "a calculated one from the Alexandria database"}, "ground_state": {"method": "r²SCAN+U", "program": "dft", "energy_above_hull_meV_per_atom": 75, "band_gap_eV": 1.0, "magnetic_order": "antiferromagnetic"}, "notes_on_the_results": {"notes": ["The remaining notes are on the crystal's structure and ground state.", "The crystal's relaxation began in space group P-1 with 22 atoms in the primitive cell, and ended within 0.03 Å of the higher symmetry of space group C2/m."]}, "run_times": {"this_property": ["HSE06 single point with band energies (44 atoms, 20 k-points, bands at 9 k-points, spin-polarised): 2.8 min on 16 vCPUs (Intel Xeon)."]}}